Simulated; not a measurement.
{"formula": "FeNi2Zn", "space_group": "Cmmm", "property": "optical response and colour of a metal", "method": {"name": "r²SCAN", "program": "dft", "known_error": "In our tests on 21 metals, its reflectance near 633 nm missed the measured one by 4 percentage points in the median, but by 19 to 28 in copper, TiN and AuAl₂, and in an earlier test by 38 in VN."}, "notes": ["The spectrum is that of independent particles, without local fields or spin–orbit coupling. The free electrons' damping isn't calculated, but taken as 0.1 eV. The transitions between bands are smeared by 0.1 eV, and their lifetimes, which would smooth peaks and dips, are left out.", "A reflectance is a flat surface's at normal incidence, and the colour is that of its mirror reflection in daylight. They and ε are means over polarisations. The film is free-standing and has that mean ε, and the sunlight is AM1.5G. The sphere is far smaller than the wavelength, and a value for a range is a mean over photon energy. The dip is the lowest clear local minimum from 390 to 750 nm, and its place is only rough.", "These are the figures of the magnetic order that is given, and can change much with that order. The plasma energy and colour can be far off if the moments are false.", "The lowest plasmon is taken as the first energy at which ε₁ rises through zero with an ε₂ under 2, or under 5 if that zero is sharp. The strongest peak of energy loss can lie far higher. Over 8 eV ε₁ often grazes zero, so the plasmon can be many eV wide, and another zero could have counted. Its energy hasn't been tested against measurement.", "The remaining notes are on the crystal's structure and ground state.", "r²SCAN puts the magnetic metals Cr, Fe and Co too low in energy beside many of their compounds, so one that has been made can seem unstable, most of all where that element is among its competing phases.", "r²SCAN can give a metal moments that are too large, or that the real one lacks, and can choose the wrong order."], "caution": "The crystal's structure or ground state is in some doubt; see the notes after the results.", "structure": {"cell": {"a": 5.33, "b": 6.488, "c": 2.667}, "sites": [["Fe", "2a", 0, 0, 0], ["Ni", "4f", 0.25, 0.25, 0.5], ["Zn", "2b", 0.5, 0, 0]], "relaxed_in": "r²SCAN", "starting_structure": "a calculated one from the Alexandria database"}, "values": {"unscreened_plasma_energy_of_free_electrons_eV": 6.06, "least_unscreened_plasma_energy_over_polarisations_eV": 5.73, "polarisation_of_plasmon_and_onset": "along b", "lowest_plasmon_eV": 12.11, "interband_onset_eV": null, "reflectance_percent": {"450 nm": 60, "550 nm": 56, "633 nm": 54, "650 nm": 54}, "permittivity_at_633_nm": {"ε1": 0.06, "ε2": 20}, "dip_in_reflectance": {"wavelength_nm": 690, "reflectance_percent": 53}, "interband_ε2": {"0.5 eV": 57, "0.75 eV": 34, "1 eV": 22, "1.25 eV": 21, "1.5 eV": 19, "2 eV": 20, "3 eV": 14, "5 eV": 6.8}, "colour_CIELAB": {"L*": 80, "a*": -2, "b*": -4, "C*": 4}, "sunlight_absorbed_by_an_opaque_piece_percent": 36, "daylight_through_a_10_nm_film_percent": 20, "width_of_hyperbolic_range_eV": 0.0, "absorption_of_a_small_sphere_in_water_um2_per_um3": {"400 to 700 nm": 14, "700 to 1350 nm": 6.1}, "mean_interband_ε2_from_800_to_2500_nm": 28}, "ground_state": {"method": "r²SCAN", "program": "dft", "energy_above_hull_meV_per_atom": 53, "magnetic_order": "ferromagnetic"}, "notes_on_the_results": {"notes": ["The free electrons' plasma energy is 6.06 eV (5.7 along a, 6.6 along b and 5.8 along c). The plasmon is given for light polarised along b, where the crystal conducts best. That polarisation's ε₁ first rises through zero at 1.90 eV, but with an ε₂ of 20 that is too damped to count as a plasmon. The lowest zero that is sharp, or has little loss, is the plasmon at 12.11 eV.", "Up to 8 eV, the mean ε₂ of the transitions between bands has a local peak of 22 at 2.3 eV. For light polarised along b, the ε₂ of the transitions between bands is already over 1 at 0.3 eV, the lowest energy that is looked at, so no onset is given. A clear window, in which it stays under 1 just above the plasmon, is looked for only where the plasmon lies under 5 eV.", "At 633 nm, by axis, ε is 0.27 + 21i along a, 0.46 + 20i along b and −0.55 + 18i along c.", "The absorption of a small sphere of it in water has no strong, clear peak between 0.5 and 5 eV, but rises to 71 μm² per μm³ by 5 eV. The sphere's plasmon needs ε₁ near −3.5 and a small ε₂.", "From 1.78 eV to 2.04 eV, ε₁ is negative for one polarisation and positive for another, and that is the widest of several such stretches. But to count as hyperbolic it has to be larger in size than ε₂ in both, and no such range is 0.05 eV wide. Within that stretch it comes nearest at 1.97 eV, where ε is 0.32 + 21i along a, 0.53 + 21i along b and −0.49 + 18i along c.", "The remaining notes are on the crystal's structure and ground state.", "Another structure of this formula, one from Alexandria in space group P4/mmm, lies 26 meV per atom below the crystal."]}, "run_times": {"this_property": ["r²SCAN single point with independent-particle optics (4 atoms, 4,864 k-points, 1,216-point k-mesh for the optics, 67 bands, k·p interpolation between the k-points, spin-polarised): 66 s on 16 vCPUs (Intel Xeon)."]}}